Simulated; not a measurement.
{"formula": "ThZn4", "space_group": "I4/mmm", "property": "orbital make-up of the electronic states", "method": {"name": "r²SCAN, with Löwdin's projections of the states", "program": "our DFT code", "known_error": "In our tests on 61 crystals, our DFT code and VASP agreed within 0.05 eV on a centre and 1 point on a share nine times in ten, but another choice of orbitals often changes a share by 10 to 60% of itself, and typically moves a centre by 0.1 eV, or by 0.3 for an early metal's d and 0.7 for a metal's p."}, "notes": ["Our DFT code projects the states on free atoms' orbitals, made orthogonal by Löwdin's method, and our own script averages over energy, so counts and shares are approximate.", "A shell's centre is the mean energy of the middle 80% of its filled states, over all its element's atoms, and its marks are the means around their 10% and 90% points. Its count includes its share of the bonds, so a formally empty shell has one too.", "In our tests against measurement (in arXiv:1505.05245 and arXiv:2007.11150), r²SCAN put the d states of Zn and Cd 1.6 to 3.2 eV too high.", "Energies are from the Fermi level, and states are counted down to −12 eV, or −17 for Th 6d and Zn 3d. A shell may have gaps between its marks, so its centre is a mean and needn't be a level. Weight in a distant band can pull a mark far out, and the centre too.", "Densities of states are of both spins, and are converged to about 5%, except beside narrow peaks and in dips. Those at the Fermi level are averaged over about 0.1 eV, so beside a steep edge they take in its tail.", "The rest of the states lies in shells that aren't named, such as most elements' outer s, or in no orbital, as between the atoms. Most metals' empty p shells aren't projected on, so their neighbours' counts and shares take in part of that weight.", "The d shell of Th is wide enough to take in part of the neighbours' states, so its weight in the filled states and at the Fermi level can be too high.", "The f shell of Th is empty in the free atom, so its count is mixed in from other states, and its weight in the filled states and at the Fermi level depends much on the projection.", "These states are calculated without spin–orbit coupling, which would split Th 5f and Th 6d."], "values": {"filled_shells": {"Th 6d": {"electrons_per_atom": 3.8, "centre_eV": -1.9, "lower_mark_eV": -6.2, "upper_mark_eV": -0.3}, "Th 5f": {"electrons_per_atom": 0.5, "centre_eV": -1.36, "lower_mark_eV": -5.2, "upper_mark_eV": -0.2}, "Zn 3d": {"electrons_per_atom": 9.9, "centre_eV": -7.27, "lower_mark_eV": -7.8, "upper_mark_eV": -6.7}}, "states_at_the_fermi_level_per_eV_per_atom": 0.43, "mean_states_per_eV_per_atom_in_ranges_from_the_fermi_level": {"−1.5 to 0 eV": 0.6, "−0.3 to 0 eV": 0.59, "0 to 0.3 eV": 0.37, "0 to 1.5 eV": 0.35}, "shares_at_the_fermi_level_percent": {"Th 6d": 49, "Th 5f": 12, "Zn 3d": 2, "the rest": 36}, "states_at_the_fermi_level_per_eV_per_atom_of_its_element": {"Th 6d": 1.05, "Th 5f": 0.26, "Zn 3d": 0.011}}, "structure": {"cell": {"a": 4.255, "c": 10.206}, "sites": [["Th", "2a", 0, 0, 0], ["Zn", "4d", 0, 0.5, 0.25], ["Zn", "4e", 0, 0, 0.3813]], "relaxed_in": "r²SCAN", "starting_structure": "a measured one from the Crystallography Open Database"}, "ground_state": {"method": "r²SCAN", "program": "our DFT code", "energy_above_hull_meV_per_atom": 0, "magnetic_order": "none"}, "notes_on_the_results": {"notes": ["Within 1.5 eV of the Fermi level the density of states, per eV and atom and averaged over about 0.1 eV, is highest (0.94) at −0.40 eV. It stays above half of that from −1.08 to −0.03 eV. Within 1.5 eV of the Fermi level it is lowest (0.25) at +0.75 eV."]}, "run_times": {"this_property": ["Our DFT code, r²SCAN single point with density of states (5 atoms, 9×9×9 k-mesh, 17×17×17 k-mesh for the density of states): 28 s on 4 vCPUs (AMD EPYC)."]}}